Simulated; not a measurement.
{"formula": "Ag7Nb(SO4)6", "space_group": "R-3", "property": "refractive index and optical absorption", "method": {"name": "r²SCAN by independent particles, moved to HSE06's gap, without excitons, local fields, phonons or spin–orbit coupling", "program": "dft", "known_error": "In our tests on 54 crystals with direct gaps over 1.2 eV, it missed the refractive index measured below the gap by 3% on average, while Abbe numbers were about a quarter too high, and absorption near the edge was often only half the measured."}, "notes": ["The onsets share the error of HSE06's gap. In our tests on 25 oxides of early transition metals to which it gave 2 to 4 eV, HSE06 missed the measured gap, mostly an edge of absorption, by 0.4 eV on average, and was usually too wide.", "Coordinates of k are in the reciprocal axes of the conventional cell.", "The remaining notes are on the crystal's structure and ground state.", "r²SCAN puts Cu's and Ag's filled d levels too high, so such a compound's gap is typically 0.8 to 1.5 eV too narrow, and can close."], "caution": "Some of these results are doubtful; see the notes after them.", "values": {"refractive_index_at_long_wavelengths": 1.81, "electronic_permittivity": 3.28, "refractive_index_at_589_nm": 1.86, "refractive_index_at_589_nm_by_polarisation": {"across c": 1.86, "along c": 1.87}, "birefringence_at_long_wavelengths": 0.008, "birefringence_at_589_nm": 0.013, "abbe_number": 18, "onset_of_direct_absorption_at_1_per_μm_eV": 3.09, "onset_above_band_gap_eV": 0.05, "onset_of_direct_absorption_at_10_per_μm_eV": 3.42, "direct_absorption_at_589_nm_per_μm": 0, "efficiency_of_an_ideal_solar_cell_0.5_μm_thick_by_direct_absorption_percent": 3.5}, "structure": {"cell": {"a": 14.078, "c": 9.073}, "sites": [["Ag", "3a", 0, 0, 0], ["Ag", "18f", 0.0558, 0.4509, 0.7882], ["Nb", "3b", 0, 0, 0.5], ["S", "18f", 0.0259, 0.1976, 0.7304], ["O", "18f", 0.014, 0.7296, 0.318], ["O", "18f", 0.0165, 0.8496, 0.1226], ["O", "18f", 0.0274, 0.9013, 0.377], ["O", "18f", 0.0878, 0.5655, 0.3866]], "relaxed_in": "r²SCAN", "starting_structure": "a guess, made by putting other elements into another crystal's structure, and relaxing or resizing it with learned potentials"}, "ground_state": {"method": "r²SCAN", "program": "dft", "energy_above_hull_meV_per_atom": 0, "magnetic_order": "none"}, "notes_on_the_results": {"notes": ["Every transition is moved up by 1.17 eV, which makes the least direct gap 3.09 eV, as in HSE06. The band gap in HSE06 is 3.05 eV, and without phonons nothing is absorbed between the two.", "The transition across r²SCAN's least direct gap, at a point near k = (0.32, −0.16, 0.6), is weak: its Kane energy 2|p|²/m is 0.03 eV, as a mean over polarisations (0.02 across c and 0.03 along c). That is summed over the 2 transitions within about 0.03 eV of the lowest. No transition at that point up to 3.0 eV higher has a mean Kane energy of 1 eV.", "Up to 10 eV, the mean ε₂, smoothed by 0.1 eV, has peaks of 0.91 at 3.6 eV, 0.59 at 4.2 eV and 1.8 at 5.6 eV.", "Sunlight (AM1.5G) offers 1.6 mA/cm² above the band gap of 3.05 eV, of which a film 500 nm thick on a mirror, with no reflection at its front, absorbs 1.4. With only the radiative loss of a perfect absorber with that gap, a film's efficiency would be 3.5%.", "Spin–orbit coupling, which is left out, narrows the band gap by 0.08 eV, and may move the onsets by as much."]}, "run_times": {"this_property": ["HSE06 single point with band energies (38 atoms, 3×3×3 k-mesh, bands at 5 k-points): 76 s on 16 vCPUs (AMD EPYC).", "r²SCAN single point with independent-particle optics (38 atoms, 32 k-points, 280 bands, k·p interpolation between the k-points): 2.1 min on 4 vCPUs (AMD EPYC).", "r²SCAN single point with independent-particle optics (38 atoms, 32 k-points, 1 k-point for the optics, 59 empty bands): 16 s on 16 vCPUs (AMD EPYC).", "Together these used 33 vCPU-minutes."]}}